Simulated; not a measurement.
{"formula": "Y2TiO5", "space_group": "Pnma", "property": "point defect", "of": {"defect": "interstitial Y"}, "method": {"name": "r²SCAN supercell at one k-point, searched from several starting structures in PBEsol, corrected for its size, and set against HSE06's band edges", "program": "VASP 6.6.1, with our DFT code for the band edges and the permittivity, our DFT code for the search for higher spins, and pydefect 0.10.1 for the correction", "known_error": "This sort of defect wasn't checked systematically, but donors' levels deeper than 0.1 eV were 0.4 eV from measured ones on average, and anion vacancies' 0.6 eV; formation energies were 0.5 eV off for Schottky and Frenkel pairs, nearly all in halides, and a like calculation of neutral oxygen vacancies was 0.8 eV off."}, "notes": ["Charges from +3 to +1 were calculated, in a supercell of 96 atoms whose images lie 10.3 Å apart. There, at one mean-value k-point, away from Γ, VASP relaxed eight defect structures with PBEsol, and then, with r²SCAN, the best at each charge that the defect held. A relaxation stops, often at its first step in the second functional, once it is predicted to gain under 4 meV more in the first or 8 meV in the second, and that gain is counted. One that runs out of steps may have up to 50 meV left. The size correction (after Kumagai and Oba) uses a static permittivity of 12.9 to 17.0 by axis.", "The remaining notes are on the crystal's structure and ground state.", "In a wide-gap oxide of Ti, V, Nb, Ta, Mo or W, the gap in r²SCAN is typically 0 to 15% below the measured edge of absorption, by our tests."], "caution": "Some of these results are doubtful; see the notes after them.", "structure": {"cell": {"a": 10.34, "b": 3.687, "c": 11.242}, "sites": [["Y", "4c", 0.1158, 0.25, 0.2232], ["Y", "4c", 0.1363, 0.25, 0.5563], ["Ti", "4c", 0.1735, 0.25, 0.8809], ["O", "4c", 0.0063, 0.25, 0.846], ["O", "4c", 0.2248, 0.25, 0.0429], ["O", "4c", 0.256, 0.25, 0.7299], ["O", "4c", 0.2653, 0.25, 0.3836], ["O", "4c", 0.4944, 0.25, 0.1052]], "relaxed_in": "r²SCAN", "starting_structure": "a calculated one from the Materials Project"}, "values": {"host_band_gap_eV": 5.19, "stable_charges": [3, 2, 1, 0], "further_charges_may_be_stable": true, "transition_levels": [{"charges": "+3/+2", "above_valence_band_eV": 3.65, "below_conduction_band_eV": 1.54}, {"charges": "+2/+1", "above_valence_band_eV": 4.04, "below_conduction_band_eV": 1.15}, {"charges": "+1/0", "above_valence_band_eV": null, "below_conduction_band_eV": null}], "formation_energy_with_fermi_level_at_valence_band_top_eV": {"+3": -8.13, "+2": -4.48, "+1": -0.44, "0": null}, "formation_energy_with_fermi_level_in_mid_gap_eV": -0.35, "growth_for_these_energies": {"favours_the_defect": "most", "chemical_potentials_from_elements_at_0_K_eV": {"Y": -2.22}, "in_equilibrium_with": ["solid Y₂O₃ from the Materials Project", "solid TiO from the Materials Project"]}, "opposite_growth": {"chemical_potentials_from_elements_at_0_K_eV": {"Y": -8.19}, "in_equilibrium_with": ["O₂ gas at 1000 K and 1 bar", "solid Y₂Ti₂O₇ (structure by analogy)"], "adds_to_formation_energy_eV": 5.97}, "unpaired_electrons": {"+3": 0, "+2": 1, "+1": 2}, "capture_of_a_carrier": {"charge_before": 2, "captures": "hole", "zero_phonon_line_eV": 3.65, "relaxation_energy_eV": 0.85, "mean_phonon_energy_meV": null, "huang_rhys_factor": null, "classical_barrier_to_nonradiative_capture_eV": null, "emission_peak_if_radiative_eV": 2.81, "emission_width_at_300_K_eV": 0.63}}, "ground_state": {"method": "r²SCAN", "program": "our DFT code", "energy_above_hull_meV_per_atom": 0, "magnetic_order": "none"}, "notes_on_the_results": {"notes": ["Aligned by the mean electrostatic potential, HSE06's valence-band top lies 0.74 eV below r²SCAN's, and its conduction-band bottom 0.60 eV above r²SCAN's, whose gap is 3.85 eV with the supercell's settings. Unless it is said below, a deep level stays put while those edges move, so its depth changes by that edge's shift.", "The level (+1/0) isn't given: a further electron may well be held like the one before it, but this method can't show how deeply. It isn't known whether the defect can turn negative.", "At a charge of +3, it has 7 O at 2.18 to 2.43 Å. At a charge of +2, with one unpaired electron and 62% of the atoms' spin on one Ti, it has 7 O at 2.21 to 2.46 Å. At a charge of +1, with two unpaired electrons and 75% of the atoms' spin on two Ti and one Y, it has 7 O at 2.22 to 2.43 Å.", "From its element at 0 K, whatever else that would form, it costs 2.22 eV less.", "Where a closed shell's last filled and first empty orbitals lay close in energy and were at least partly localised, our DFT code relaxed it in r²SCAN both without spin and as a triplet. For the charge of +1, where they lay 0.19 eV apart, the triplet was then relaxed in VASP too, and there it lies 0.32 eV lower than the closed shell, and so takes its place. No state with opposed spins and no net moment was sought.", "At a charge of +2 the defect can capture a hole from the valence-band top, which frees 3.65 eV. The atoms then move, and give 0.85 eV to phonons, so the emission peaks at 2.81 eV. Of that relaxation, 0.30 eV is the correction for the cell's size, mostly for the ions' polarisation beyond it. The motion and its forces are only those within the cell. By the forces that set off that motion, the phonons' mean energy is 76 meV, and so the Huang–Rhys factor is 11. That makes the band 0.60 eV wide at half its height in the cold, and 0.63 eV at 300 K. The two states' parabolas cross 2.3 eV up, which is the classical barrier to capture without light. Any error in HSE06's gap passes into these energies. The atoms' path between the two charges isn't known, so the phonons' energy, the Huang–Rhys factor and the barrier can't be trusted. The hole is taken from its band's edge, though by this method it first traps itself in this crystal, by 0.65 eV, which would lower the zero-phonon line by as much. In our tests in GaN, this method's emission peaks were 0.15 to 0.9 eV too low.", "These numbers aren't settled, and are only for information. With the Fermi level at the valence-band top, the formation energy came out at 4.61 eV or less at a charge of 0. A bound isn't a run's energy, but that of the next charge with a weakly bound carrier added.", "O₂ is taken as no richer than at 1000 K and 1 bar, and all else is at 0 K. With the Fermi level less than 2.71 eV above the valence-band top its energy is below zero, so it would form until it had pushed the Fermi level back.", "Each charge's spin was chosen in PBEsol, unless a triplet was run as above, and at a k-point that splits degenerate levels, so a higher one may be the true one. Only its likeliest places were calculated, so a lower one may have been missed. Only the nearest neighbours are listed, so longer bonds may be left out. Where Y has a partly filled d shell, its levels are less sure, since r²SCAN misplaces such a shell. In such a compound of Ti, HSE06's gap may be too wide as well as too narrow, and the levels' depths err with it. The edges' error also passes into the formation energies of charged states, and of those with a shallow or localised carrier."]}, "run_times": {"this_property": ["Our DFT code, r²SCAN single point (32 atoms, 24 k-points): 18 s on 4 vCPUs (AMD EPYC).", "Our DFT code, HSE06 single point with band energies (32 atoms, 12 k-points, bands at 3 k-points): 1.8 min on 16 vCPUs (AMD EPYC).", "Our DFT code, r²SCAN single point with band energies (32 atoms, 48 k-points, bands at 4 k-points): 40 s on 4 vCPUs (AMD EPYC).", "Our DFT code, r²SCAN DFPT Γ-point phonons, permittivity and Born charges with their ground state (32 atoms, 24 k-points, further k-points of its own for the field's response): 83 s on 16 vCPUs (AMD EPYC).", "pydefect, finite-size charge corrections, 15 runs: 2 to 4 s each on 4 vCPUs (AMD EPYC), summing to 45 s.", "Our DFT code, r²SCAN relaxation of a supercell's atoms, to compare its spins, 2 runs (97 atoms, 1 k-point): 3.9 min (3 steps) and 14 min (spin-polarised, 5 steps) on 4 vCPUs (Intel Xeon).", "Its runs, timed or not, include those on the perfect crystal, and any on an element, but not those behind its hull of competing phases."]}}